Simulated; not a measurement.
{"formula": "SrZrF6", "space_group": "Cmme", "property": "point defect", "of": {"defect": "F vacancy", "site": ["F", "16o", 0.1888, 0.1281, 0.7385]}, "method": {"name": "HSE06 supercell at one k-point, with the atoms held where r²SCAN left them after a search in PBEsol, and corrected for its size", "program": "VASP 6.6.1, with our DFT code for the band gap and the permittivities, and pydefect 0.10.1 for the correction", "known_error": "Seven anion vacancies' levels were 0.5 eV from measured ones on average."}, "notes": ["The remaining notes are on the crystal's structure and ground state.", "The gap of a halide in r²SCAN is typically 25 to 35% too narrow, by our tests."], "caution": "Some of these results are doubtful; see the notes after them.", "structure": {"cell": {"a": 7.55, "b": 10.946, "c": 5.332}, "sites": [["Sr", "4g", 0, 0.25, 0.4531], ["Zr", "4a", 0.25, 0, 0], ["F", "8m", 0, 0.0764, 0.1543], ["F", "16o", 0.1888, 0.1281, 0.7385]], "relaxed_in": "r²SCAN", "starting_structure": "a calculated one from the Materials Project"}, "values": {"host_band_gap_eV": 8.72, "stable_charges": [1, 0, -1], "transition_levels": [{"charges": "+1/0", "above_valence_band_eV": 7.47, "below_conduction_band_eV": 1.25}, {"charges": "0/-1", "above_valence_band_eV": 7.49, "below_conduction_band_eV": 1.23}]}, "ground_state": {"method": "r²SCAN", "program": "our DFT code", "energy_above_hull_meV_per_atom": 0, "magnetic_order": "none"}, "notes_on_the_results": {"notes": ["Charges from +1 to −1 were calculated, in a supercell of 96 atoms whose images lie 10.7 Å apart. There, at one mean-value k-point, away from Γ, VASP relaxed ten defect structures with PBEsol, and then, with r²SCAN, the best at each charge that the defect held. A relaxation stops, often at its first step in the second functional, once it is predicted to gain under 4 meV more in the first or 8 meV in the second, and that gain is counted. One that runs out of steps may have up to 50 meV left. The size correction (after Kumagai and Oba) uses a static permittivity of 8.4 to 14.4 by axis. Of two sites it is on the one that is lowest at a charge of +1, by 0.02 eV in PBEsol. Its other charges were started only there, and on another site its levels may differ.", "VASP then ran HSE06 on three of the defect's structures and on the perfect cell, with the atoms held. Those are the states that were stable in r²SCAN or might become so, and the hybrid hasn't tested any other charge. The valence-band top is the perfect cell's highest level, moved by r²SCAN's step from its k-point to the true top, and the gap of 8.7 eV is HSE06's by our DFT code.", "As the Fermi level rises through the gap, the defect's charge goes from +1 to 0, then −1. (+1/0) lies 7.47 eV above the valence-band top and 1.25 eV below the conduction-band bottom. (0/−1) lies 7.49 eV above the valence-band top and 1.23 eV below the conduction-band bottom.", "Counting from the valence-band top, the study from r²SCAN's energies, in the same gap, has (+1/0) at 6.30 eV; (0/−1) unsettled at 8.36 eV. That study's energy at a charge of 0 isn't plain r²SCAN's, whose self-interaction tends to spread a carrier. The trapped electron's energy is taken from its orbital, as calculated in the same structure without that carrier.", "At a charge of +1, one F atom nearby moves 1.9 Å, into the empty site (so that the vacancy is then on that atom's site), and then has 1 Zr at 2.02 Å and 1 Sr at 2.56 Å. At a charge of 0, with one unpaired electron and 89% of the atoms' spin on one Zr, one F atom nearby moves 2.0 Å, into the empty site (so that the vacancy is then on that atom's site), and then has 1 Zr at 2.03 Å and 1 Sr at 2.59 Å. At a charge of −1, one F atom nearby moves 2.3 Å, into the empty site (so that the vacancy is then on that atom's site), and then has 1 Zr at 2.10 Å and 2 Sr at 2.47 to 2.56 Å.", "With self-interaction taken out, the study in r²SCAN traps an electron 2.42 eV from the conduction-band bottom, at a charge of 0. Methods can differ by half an eV or more on such a carrier, even on one structure.", "At a charge of +1, 0 and −1 the vacancy has moved from the site that is named to a neighbouring one, which may be of another kind. Only the nearest neighbours are listed, so longer bonds may be left out.", "The charge 0 is stable by only 0.01 eV, which is within this method's error, so it may not be stable at all. In the study in r²SCAN, the last electron at a charge of −1 is bound hardly more deeply, if at all, than one that traps itself in the perfect crystal, which gains 1.41 eV with its self-interaction avoided. So it may belong or pass to the host, and that charge may not be stable. HSE06 often makes so wide a gap too narrow, by a few tenths of an eV or, in the widest, by over 2 eV, so levels may lie further from one edge or both than is given, and one just inside the true gap may be missed."]}, "run_times": {"this_property": ["Our DFT code, r²SCAN single point (16 atoms, 54 k-points): 13 s on 4 vCPUs (Intel Xeon).", "Our DFT code, HSE06 single point with band energies (16 atoms, 36 k-points, bands at 1 k-point): 53 s on 16 vCPUs (Intel Xeon).", "Our DFT code, r²SCAN single point with band energies (16 atoms, 90 k-points, bands at 4 k-points): 15 s on 4 vCPUs (Intel Xeon).", "Our DFT code, r²SCAN DFPT Γ-point phonons, permittivity and Born charges with their ground state (16 atoms, 54 k-points, further k-points of its own for the field's response): 24 s on 16 vCPUs (AMD EPYC).", "pydefect, finite-size charge corrections, 15 runs: 2 to 3 s each on 4 vCPUs, summing to 36 s.", "Its runs, timed or not, include those on the perfect crystal, and the semilocal search for the defect's structures."]}}